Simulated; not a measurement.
{"formula": "MoSi2", "space_group": "P6_222", "property": "point defect", "of": {"defect": "Si vacancy"}, "method": {"name": "DD-RSH-CAM supercell at one k-point, with the atoms relaxed from where r²SCAN left them after a search in PBEsol, and corrected for its size, with r²SCAN's changes of energy in a larger supercell of 162 atoms", "program": "VASP 6.6.1, with our DFT code for the band gap and the permittivities, and pydefect 0.10.1 for the correction", "known_error": "This sort of defect wasn't checked systematically, but donors' levels deeper than 0.1 eV were 0.4 eV from measured ones on average, and anion vacancies' 0.2 eV; those tests had no larger supercell and no relaxation in the hybrid."}, "notes": ["Charges from +2 to −4 were calculated, in a supercell of 72 atoms whose images lie 10.3 Å apart. There, at one mean-value k-point, away from Γ, VASP relaxed ten defect structures with PBEsol, and then, with r²SCAN, the best at each charge that the defect held. A relaxation stops, often at its first step in the second functional, once it is predicted to gain under 4 meV more in the first or 8 meV in the second, and that gain is counted. One that runs out of steps may have up to 50 meV left. The size correction (after Kumagai and Oba) uses a static permittivity of 47 to 55 by axis.", "The remaining notes are on the crystal's structure and ground state.", "A real form can lie above another if it is made at high pressure or temperature. DFT can also misrank two forms, as r²SCAN puts rutile above anatase, and hcp Co above bcc.", "In an intermetallic compound, boride, carbide or silicide of a transition metal, the gap in r²SCAN can be too wide as well as too narrow."], "caution": "Some of these results are doubtful; see the notes after them.", "structure": {"cell": {"a": 4.584, "c": 6.576}, "sites": [["Mo", "3c", 0.5, 0, 0], ["Si", "6i", 0.1639, 0.3278, 0]], "relaxed_in": "r²SCAN", "starting_structure": "a calculated one from the Materials Project"}, "values": {"host_band_gap_eV": 0.37, "stable_charges": null, "transition_levels": [{"charges": "0/-1", "above_valence_band_eV": null, "below_conduction_band_eV": null}, {"charges": "-1/-2", "above_valence_band_eV": null, "below_conduction_band_eV": null}, {"charges": "-2/-3", "above_valence_band_eV": null, "below_conduction_band_eV": null}, {"charges": "-3/-4", "above_valence_band_eV": null, "below_conduction_band_eV": null}]}, "ground_state": {"method": "r²SCAN", "program": "our DFT code", "energy_above_hull_meV_per_atom": 30, "magnetic_order": "none"}, "notes_on_the_results": {"notes": ["VASP then relaxed the perfect cell and one of the defect's structures in DD-RSH-CAM, on the same lattice. The perfect cell's atoms hardly moved. The valence-band top is the perfect cell's highest level, moved by r²SCAN's step from its k-point to the true top, and the gap of 0.4 eV is DD-RSH-CAM's by our DFT code. DD-RSH-CAM's share of exact exchange falls from 100% at short range to 4% at long range, which is the inverse of the crystal's electronic permittivity, and is half way between at 0.3 Å. Where a band edge is made of d levels whose shell isn't full, DD-RSH-CAM's gap can be far too wide: by 1 to 3 eV in the monoxides from MnO to NiO (Liu et al., 2020, J. Phys.: Condens. Matter 32, 015502). In our tests it is 0.7 eV too wide in TiO₂, whose shell is empty, and in LiCoO₂, whose cobalt has no moment, it is 6.5 eV where HSE06 gives 4.2.", "With r²SCAN, VASP also relaxed the states that are stable or nearly so in a larger supercell, of 162 atoms whose images lie 13.2 Å apart, and corrected them likewise. That changed their energies by +0.05 eV at −4. DD-RSH-CAM wasn't run in that cell, and its energies at those charges are given the same changes.", "As the Fermi level rises through the gap, the defect's charge seems to go from 0 to −1, then −2, then −3, then −4. (0/−1) isn't settled: at a charge of 0, a further hole may well be held like the one before it, but this method can't show by how much. (−1/−2) isn't settled: at a charge of −1, a further hole may well be held like the one before it, but this method can't show by how much. (−2/−3) isn't settled: at a charge of −2, a further hole may well be held like the one before it, but this method can't show by how much. (−3/−4) isn't settled: at a charge of −3, its hole might trap itself in so polar a crystal, and no distortion that would trap it was calculated. It isn't known whether the defect can turn positive.", "Counting from the valence-band top, the study from r²SCAN's energies, in HSE06's gap of 0.5 eV, has (0/−1) not settled; (−1/−2) not settled; (−2/−3) not settled; (−3/−4) not settled. Not all of that study's levels are settled.", "At a charge of −4, its 5 nearest Si (at first 2.55 to 2.67 Å away) move about 0.2 Å inwards, and its 5 nearest Mo (at first 2.57 to 2.67 Å away) move about 0.1 Å outwards.", "The defect's own relaxation in DD-RSH-CAM gained 0.00 eV at −4.", "The remaining notes are on the crystal's structure and ground state.", "The crystal lies 30 meV per atom above another structure of this formula, a measured one (COD 1010282) in space group I4/mmm."]}, "run_times": {"this_property": ["Our DFT code, r²SCAN DFPT permittivity and Born charges with their ground state (9 atoms, 384 k-points, 1,152-point k-mesh for the density and further k-points of its own for the field's response): 22 s on 16 vCPUs (AMD EPYC).", "Our DFT code, RPA@r²SCAN dielectric matrix at one q-point with its ground state (9 atoms, 2×2×2 k-mesh, 1,074 empty bands, 150 eV screening cutoff): 11 s on 16 vCPUs (AMD EPYC).", "Our DFT code, DD-RSH-CAM single point (9 atoms, 144 k-points): 15 s on 16 vCPUs (AMD EPYC).", "Our DFT code, DD-RSH-CAM's screened stand-in single point with band energies, 2 runs (9 atoms, 144 k-points): 20 s (bands at 1 k-point) and 54 s (bands at 5 k-points) on 16 vCPUs (AMD EPYC).", "Our DFT code, r²SCAN single point (9 atoms, 100 k-points): 3 s on 4 vCPUs (Intel Xeon 6975P-C).", "Our DFT code, HSE06 single point with band energies (9 atoms, 144 k-points, bands at 1 k-point): 24 s on 16 vCPUs (AMD EPYC).", "Our DFT code, r²SCAN single point with band energies (9 atoms, 245 k-points, bands at 4 k-points): 6 s on 4 vCPUs (AMD EPYC).", "Our DFT code, r²SCAN DFPT Γ-point phonons, permittivity and Born charges with their ground state (9 atoms, 384 k-points, 1,152-point k-mesh for the density and further k-points of its own for the field's response): 2.8 min on 4 vCPUs (Intel Xeon Platinum 8488C).", "pydefect, finite-size charge corrections, 11 runs: 2 to 3 s each on 4 vCPUs (AMD EPYC), summing to 24 s.", "Its runs, timed or not, include those on the perfect crystal, and the semilocal search for the defect's structures."]}}